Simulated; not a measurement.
{"formula": "CsTmZnTe3", "space_group": "Cmcm", "property": "relaxed structure and ground state", "method": {"name": "SCAN", "program": "VASP 6.6.1", "in_general": "The crystal is relaxed with density functional theory in VASP, a plane-wave PAW code, using SCAN, a meta-GGA functional, with spin. DFT starts from a learned potential's guess (PET-MAD or PET-OMat) where that lies near the starting structure, and from the starting structure too where the guess goes far. A few collinear magnetic orders are tried wherever a moment survives, and the relaxation keeps the starting symmetry unless such an order lowers it. All this is at 0 K, for perfectly ordered crystals, without zero-point energy, spin–orbit coupling, a Hubbard U or long-range dispersion forces. VASP gives the energies, forces and stresses, and our own optimiser moves the atoms and the cell, with the stress corrected for the finite cutoff.", "caveats": ["Holding 4f in the core can leave false steps in formation energy against La and Lu, which keep it in the valence. We haven't measured them in SCAN. A frozen 4f shell overstates the lanthanides' contraction. In our r²SCAN tests against measured cells, insulators' volumes were typically 2% too large with Pr or Nd and 1 to 2% too small with Dy to Tm, against 0.5% too large with Y, La or Lu.", "Spin–orbit coupling, which is left out, may narrow this gap. In our tests on 257 tellurides, pooled over methods from PBE and r²SCAN to hybrids and G₀W₀, it took 0.2 eV off the gap in the median, and up to 0.6.", "Our PAW files hold the 4f electrons of Tm in the core, as those of a trivalent ion, so its 4f moments and levels are left out unless a method treats that shell by name."]}, "notes": ["Tm is calculated as trivalent, with its 4f electrons held in the core, so their moment and levels are left out.", "Holding 4f in the core can leave false steps in formation energy against La and Lu, which keep it in the valence. We haven't measured them in SCAN. A frozen 4f shell overstates the lanthanides' contraction. In our r²SCAN tests against measured cells, insulators' volumes were typically 2% too large with Pr or Nd and 1 to 2% too small with Dy to Tm, against 0.5% too large with Y, La or Lu."], "structure": {"cell": {"a": 4.359, "b": 17.057, "c": 11.544}, "sites": [["Cs", "4c", 0, 0.254, 0.25], ["Tm", "4a", 0, 0, 0], ["Zn", "4c", 0, 0.5383, 0.25], ["Te", "4c", 0, 0.9421, 0.25], ["Te", "8f", 0, 0.3814, 0.5561]], "relaxed_in": "SCAN", "starting_structure": "a measured one from the Crystallography Open Database", "before_relaxation": {"space_group": "Cmcm", "cell": {"a": 4.347, "b": 16.712, "c": 11.516}, "sites": [["Cs", "4c", 0, 0.2551, 0.25], ["Tm", "4a", 0, 0, 0], ["Zn", "4c", 0, 0.5396, 0.25], ["Te", "4c", 0, 0.9411, 0.25], ["Te", "8f", 0, 0.3784, 0.5545]]}}, "values": {"volume_Å3_per_atom": 35.76, "density_g_per_cm3": 5.8, "formation_energy_eV_per_atom": -1.2, "band_gap_eV": 1.65, "least_direct_gap_eV": 1.65, "magnetic_order_without_4f_moments": "none"}, "measured": ["Measured at 153 K: a = 4.347 Å, b = 16.712 Å and c = 11.516 Å (Yao et al., Inorganic Chemistry, 2004; COD 4312037). The relaxed volume is 2.6% larger. In the measured cell, the relaxed fractional coordinates put every atom within 0.06 Å of its measured place."], "notes_on_the_results": {"notes": ["Relaxed CsTmZnTe₃: space group Cmcm, 12 atoms in the primitive cell, 35.76 Å³ per atom, 5.80 g/cm³", "Neighbours: Cs has 8 Te (2 at 3.88, 4 at 3.89 and 2 at 4.15 Å). Tm has 6 Te (4 at 3.04 and 2 at 3.05 Å) [TmTe₆ octahedron]. Zn has 4 Te (2 at 2.62 and 2 at 2.73 Å) [ZnTe₄ tetrahedron, angles 106 to 117°]. Te1 has 2 Zn at 2.73 Å (106° apart), 2 Tm at 3.05 Å and 2 Cs at 3.88 Å. Te2 has 1 Zn at 2.62 Å, 2 Tm at 3.04 Å and 3 Cs (2 at 3.89 and 1 at 4.15 Å). The shortest Tm–Zn distance is 3.68 Å.", "Formation energy: −1.200 eV per atom, from bcc Cs (space group Im-3m), hcp Tm (space group P6_3/mmc, with weak ferromagnetic 5d moments in SCAN), hcp Zn (space group P6_3/mmc) and trigonal Te (space group P3_121).", "Magnetism: no moments survive from a start with parallel spins. Tm's 4f moment is left out, since its 4f electrons are held in the core.", "Band gap (SCAN): 1.65 eV, direct, at Γ. Spin–orbit coupling, which is left out, may narrow this gap. In our tests on 257 tellurides, pooled over methods from PBE and r²SCAN to hybrids and G₀W₀, it took 0.2 eV off the gap in the median, and up to 0.6."]}, "run_times": {"this_calculation": ["VASP, SCAN single point (12 atoms, 20 k-points, spin-polarised, light settings): 6.3 min on 4 vCPUs (AMD EPYC).", "The learned potential PET-OMat, finite-difference Hessian to precondition DFT's relaxation, 2 runs (12 atoms): 8 to 11 s each on 4 vCPUs (AMD EPYC).", "VASP, SCAN relaxation, 2 runs (12 atoms): 7.7 min (81 k-points, 3 steps) and 9.1 min (20 k-points, 4 steps) on 16 vCPUs.", "VASP, SCAN single point with band energies (12 atoms, 24 k-points, bands at 52 k-points): 6.0 min on 16 vCPUs (AMD EPYC).", "Together these used 6.5 vCPU-hours."]}}